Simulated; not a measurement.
{"formula": "Ba2PdS3", "space_group": "Immm", "property": "surface energy and work function", "of": {"face": "(1 0 1)", "termination": "Ba, with S at 0.84 Å beneath it as cut"}, "method": {"name": "r²SCAN+rVV10 on a slab", "program": "dft", "known_error": "In our r²SCAN tests, work functions were 0.2 eV too low on average and up to 0.7 (37 faces of 16 crystals), and five elements' mean surface energies within 21% of measurement; compounds' are untested."}, "notes": ["The surface stress is rough: in our test on one face of a metal, it went from 0.8 to 1.9 N/m with the mesh and the thickness.", "The cut breaks 15.7 Ba–S (3.13 to 3.22 Å) bonds per nm², for the two new faces together.", "The slab is bare and stoichiometric. A learned potential (PET-OMat) chose its cut and starting positions, from which r²SCAN+rVV10 relaxed it. A reconstruction may have been missed, and no other thickness was tried."], "values": {"surface_energy_J_per_m2": 0.82, "work_function_eV": 3.24, "tensile_surface_stress_averaged_over_directions_N_per_m": 0.7, "outer_atoms_move_out_from_slab_middle_A": {"Ba": -0.23}}, "structure": {"cell": {"a": 4.353, "b": 4.743, "c": 15.556}, "sites": [["Ba", "4i", 0, 0, 0.3553], ["Pd", "2a", 0, 0, 0], ["S", "2d", 0.5, 0, 0.5], ["S", "4i", 0, 0, 0.1542]], "relaxed_in": "r²SCAN+rVV10", "starting_structure": "a calculated one from the Open Quantum Materials Database", "slab": {"atoms": 24, "thickness_A": 16.8, "surface_cell": {"a": 4.74, "b": 8.42, "gamma": 106.4}}}, "ground_state": {"method": "r²SCAN+rVV10", "program": "dft", "energy_above_hull_meV_per_atom": 51, "magnetic_order": "none"}, "run_times": {"this_property": ["The learned potential PET-OMat, first guess at the structure, which DFT may not use (6 atoms): 9 s on 4 vCPUs (AMD EPYC).", "The learned potential PET-OMat, screening and relaxations of candidate slabs, 3 runs (at most 112 atoms): from 56 s (1 face) to 3.9 min (12 faces) on 16 vCPUs (AMD EPYC), summing to 5.8 min.", "r²SCAN+rVV10 relaxation in a fixed cell, 3 runs (cell with vacuum): from 15 s (12 atoms, 72 k-points, 5 steps) to 95 s (36 atoms, 25 k-points, 5 steps) on 16 vCPUs (Intel Xeon), summing to 2.8 min.", "r²SCAN+rVV10 single point, 6 runs: from 10 s (12 atoms, 156 k-points, cell with vacuum) to 72 s (6 atoms, 1,344 k-points) on 16 vCPUs, summing to 4.3 min.", "Together these used 3.4 vCPU-hours.", "These runs were for 3 cuts of its faces together."]}}